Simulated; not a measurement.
{"formula": "CaPd4Si2", "space_group": "P4_2/mnm", "property": "phonon-limited electrical resistivity", "method": {"name": "Harmonic phonons and their coupling to the electrons by linear response in r²SCAN, without spin–orbit coupling, and then the Boltzmann equation, whose result our own script scales to the converged plasma energy", "program": "dft", "known_error": "In our tests it gave 0.35 to 1.6 times the measured resistivities of 37 compounds, and typically 0.85 times."}, "notes": ["The mesh of phonons stands for a supercell 11 Å wide. The electrons' smearing of 0.4 eV, with which the phonons were calculated, can hide a weak charge-density wave. For the sums over the Fermi surface, the phonons and their coupling were interpolated onto a much denser mesh.", "The resistivity that is given without an axis is the inverse of the conductivity's mean over directions, the mean free path is a mean too, and the plasma energy a root mean square.", "In our tests on 20 superconductors, λ in r²SCAN was typically 1.5 times the value inferred from experiment."], "structure": {"cell": {"a": 7.831, "c": 3.728}, "sites": [["Ca", "2a", 0, 0, 0], ["Pd", "8i", 0.1774, 0.5741, 0], ["Si", "4f", 0.2707, 0.2707, 0]], "relaxed_in": "r²SCAN", "starting_structure": "a calculated one from the Alexandria database"}, "values": {"resistivity_300K_microohm_cm": 22, "resistivity_by_axis_300K_microohm_cm": {"a": 26, "c": 17}, "resistivity_rise_300K_percent_per_K": 0.37, "resistivity_77K_microohm_cm": 3.4, "resistivity_of_8nm_wire_along_best_of_three_axes_300K_microohm_cm": 26, "current_weighted_mean_free_path_300K_nm": 6.3, "drude_lifetime_300K_fs": 10, "electronic_thermal_conductivity_by_wiedemann_franz_300K_W_per_m_K": 33, "plasma_energy_eV": 4.6, "plasma_energy_by_axis_eV": {"a": 4.1, "c": 5.3}, "root_mean_square_fermi_speed_1e6_m_per_s": 0.5, "states_of_both_spins_at_fermi_level_per_eV_per_atom": 0.52, "electron_phonon_coupling_lambda": 0.39, "transport_electron_phonon_coupling": 0.42, "phonon_energy_below_which_half_of_the_transport_coupling_lies_meV": 16, "phonon_energy_below_which_half_of_the_resistivity_at_77K_lies_meV": 12}, "ground_state": {"method": "r²SCAN", "program": "dft", "energy_above_hull_meV_per_atom": 21, "magnetic_order": "none"}, "notes_on_the_results": {"notes": ["In μΩ cm, the resistivity is 1207 times the transport coupling, λ_tr, over the square of the plasma energy in eV, times 0.94 for how fully 300 K excites the phonons, and times 0.98 for the rest: the current favours the states that scatter least, and the bands change within kT of the Fermi level. The rise with temperature and the value at 77 K are by Ziman's formula, which at 77 K lay 10 to 80% above the full Boltzmann equation in our tests.", "The wire is a square one along c, the best of three directions at right angles, whose walls scatter every electron diffusely. Wires in other directions may differ: in our two tests on cubic metals, they gave up to 7% more in NiAl, and about twice as much in ReO₃.", "The mean free path isn't scaled to the converged plasma energy, and its convergence with the mesh for the Fermi surface wasn't checked. With an eighth of the points on the mesh for the Fermi surface, the resistivity comes out 1% higher, and the wire's differs by 5%. The full mesh's density of states is within 3% of the converged one. The phonons' own mesh wasn't refined. At q = (0, 0, 0.5), q = (0.5, 0, 0), q = (0.5, 0, 0.5) and q = (0.5, 0.5, 0.5) in the reciprocal axes of the cell that is given, where a distortion would double the primitive cell, the phonons are merely interpolated, so an instability there could be missed."]}, "run_times": {"this_property": ["r²SCAN single point, 2 runs (14 atoms): 5 s (54 k-points) and 13 s (400 k-points) on 4 vCPUs.", "r²SCAN relaxation (14 atoms, 160 k-points, 5 steps): 26 s on 4 vCPUs (Intel Xeon 6975P-C).", "r²SCAN DFPT electron–phonon coupling with its ground state, Boltzmann resistivity and Eliashberg equations (14 atoms, 162 k-points, 6-point q-mesh, 3,072-point fine k- and q-mesh): 35 min on 60 vCPUs (AMD EPYC).", "Together these used 35 vCPU-hours."]}}